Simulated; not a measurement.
{"material": "amorphous Si₀.₈Nb₀.₂O₂.₁ on 4H-SiC", "family": "amorphous insulators on GaN and silicon carbide", "design": {"channel": "4H-SiC", "host": "Si", "guest": "Nb", "share": 0.2, "nitrogen": 0}, "what": "one periodic stack of amorphous Si₀.₈Nb₀.₂O₂.₁ and 4H-SiC(0001), with two interfaces", "formula": "Nb6C120H24O75Si144", "method": "Quenched from the melt with the learned potential PET-MAD, and partly relaxed in r²SCAN with the channel's inner planes held. The barriers use this stack's line-up, HSE06 edges for the channel, and dielectric-dependent PBE0 edges for the vibrating glass. The channel is two mirrored halves, whose backs are capped with hydrogen and face each other across a gap.", "check_against_measurements": {"summary": "Barriers for holes were compared with 18 photoemission values from three groups, mostly of simple oxides on GaN. A change of insulator within one group's values was 0.63 eV off, against 1.03 eV for predicting no change, but among the metal oxides alone it was hardly better than predicting no change. Barriers for electrons failed the same check (1.6 eV off, no better than no change), and oxynitrides, the interface's own dipole and the other properties are unchecked.", "properties": {"barrier for holes": {"bar": "missed, with an error in a change of 0.63 eV, where 0.5 was allowed and predicting no change gives 1.03", "least_change_taken_as_resolved": "0.65 eV"}}, "failed": {"barrier for electrons": "an error in a change of 1.63 eV, against a bar of 0.50 and 1.60 for predicting no change"}}, "known_limit": "Against 12 measured cases on GaN and SiC, ten of this method's conduction edges were within about 0.8 eV, as often high as low. MgO's was about 3 eV too low, and that of an oxide of Al and Ti 1.5 eV too high. So a change in the barrier for electrons between insulators was no better than predicting none.", "caveats": ["By our own rule, a cell is partly crystallised if its cations' strongest Bragg peak is over half a perfect crystal's. Glassy ones have 0.15 to 0.4 of it, and some lie between.", "The hybrid's gaps of these glasses can miss those of real films by about 2 eV either way. Silica's is 9.9 eV against a measured 8.9 (Afanas'ev and Stesmans, 2000), and MgO's barriers on GaN are 2.3 eV for holes and 0.1 for electrons, against a measured 1.2 and 2.8 (Supardan and colleagues, 2019)."], "against_photoemission": "This very pair wasn't compared. In the check's SiO₂ on 4H-SiC, the insulator's conduction edge over the channel's valence edge is 0.13 eV above one group's measured value, and the barrier for holes is 0.88 eV above one group's measured value. This design may miss by another amount.", "quench_ps": 13.8, "partly_crystallised": false, "strongest_bragg_peak_of_the_cations": 0.383, "barriers_ev": {"electrons": 1.327, "holes": 3.066}, "r2scan_gap_at_one_k_point_ev": 2.518, "largest_force_left_ev_angstrom": 0.1, "structure_from_learned_potential": {"lattice_angstrom": [[9.228, 5.328, 0.0], [-9.228, 5.328, 0.0], [0.0, 0.0, 44.215]], "sites_fractional": [["Si", 0.9999, 0.4944, 0.6217], ["Si", 0.1609, 0.8302, 0.6223], ["Si", 0.0023, 0.9994, 0.6212], ["Si", 0.172, 0.3349, 0.6187], ["Si", 0.3404, 0.67, 0.6205], ["Si", 0.336, 0.166, 0.6195], ["Si", 0.5032, 0.5006, 0.6185], ["Si", 0.671, 0.8388, 0.6157], ["Si", 0.502, 0.9966, 0.6207], ["Si", 0.6654, 0.332, 0.6188], ["Si", 0.8305, 0.67, 0.6208], ["Si", 0.8356, 0.1678, 0.6191], ["C", 0.1673, 0.665, 0.6084], ["C", 0.3325, 0.9958, 0.6072], ["C", 0.1682, 0.1653, 0.6061], ["C", 0.337, 0.5025, 0.6055], ["C", 0.5013, 0.8342, 0.604], ["C", 0.5002, 0.3327, 0.6047], ["C", 0.6675, 0.6681, 0.6045], ["C", 0.8402, 0.0045, 0.6049], ["C", 0.6666, 0.1653, 0.6057], ["C", 0.8352, 0.5022, 0.6073], ["C", 0.9984, 0.8325, 0.6061], ["C", 0.003, 0.3335, 0.6053], ["Si", 0.1665, 0.6663, 0.564], ["Si", 0.3329, 0.9987, 0.5636], ["Si", 0.1665, 0.1659, 0.5631], ["Si", 0.334, 0.5008, 0.5628], ["Si", 0.4995, 0.8334, 0.5622], ["Si", 0.4997, 0.3329, 0.5624], ["Si", 0.6669, 0.6666, 0.5622], ["Si", 0.8354, 0.0014, 0.5625], ["Si", 0.6662, 0.166, 0.5629], ["Si", 0.8342, 0.5009, 0.5635], ["Si", 0.9995, 0.8331, 0.5633], ["Si", 0.0005, 0.3336, 0.5628], ["C", 0.1667, 0.5, 0.5487], ["C", 0.3333, 0.8333, 0.5487], ["C", 0.1667, 1.0, 0.5487], ["C", 0.3333, 0.3333, 0.5487], ["C", 0.5, 0.6667, 0.5487], ["C", 0.5, 0.1667, 0.5487], ["C", 0.6667, 0.5, 0.5487], ["C", 0.8333, 0.8333, 0.5487], ["C", 0.6667, 1.0, 0.5487], ["C", 0.8333, 0.3333, 0.5487], ["C", 0.0, 0.6667, 0.5487], ["C", 0.0, 0.1667, 0.5487], ["Si", 0.1667, 0.5, 0.5059], ["Si", 0.3333, 0.8333, 0.5059], ["Si", 0.1667, 1.0, 0.5059], ["Si", 0.3333, 0.3333, 0.5059], ["Si", 0.5, 0.6667, 0.5059], ["Si", 0.5, 0.1667, 0.5059], ["Si", 0.6667, 0.5, 0.5059], ["Si", 0.8333, 0.8333, 0.5059], ["Si", 0.6667, 1.0, 0.5059], ["Si", 0.8333, 0.3333, 0.5059], ["Si", 0.0, 0.6667, 0.5059], ["Si", 0.0, 0.1667, 0.5059], ["C", 0.1667, 0.6667, 0.4916], ["C", 0.3333, 0.0, 0.4916], ["C", 0.1667, 0.1667, 0.4916], ["C", 0.3333, 0.5, 0.4916], ["C", 0.5, 0.8333, 0.4916], ["C", 0.5, 0.3333, 0.4916], ["C", 0.6667, 0.6667, 0.4916], ["C", 0.8333, 0.0, 0.4916], ["C", 0.6667, 0.1667, 0.4916], ["C", 0.8333, 0.5, 0.4916], ["C", 0.0, 0.8333, 0.4916], ["C", 0.0, 0.3333, 0.4916], ["Si", 0.1667, 0.6667, 0.4489], ["Si", 0.3333, 0.0, 0.4489], ["Si", 0.1667, 0.1667, 0.4489], ["Si", 0.3333, 0.5, 0.4489], ["Si", 0.5, 0.8333, 0.4489], ["Si", 0.5, 0.3333, 0.4489], ["Si", 0.6667, 0.6667, 0.4489], ["Si", 0.8333, 0.0, 0.4489], ["Si", 0.6667, 0.1667, 0.4489], ["Si", 0.8333, 0.5, 0.4489], ["Si", 0.0, 0.8333, 0.4489], ["Si", 0.0, 0.3333, 0.4489], ["C", 1.0, 0.5, 0.4348], ["C", 0.1667, 0.8333, 0.4348], ["C", 0.0, 0.0, 0.4348], ["C", 0.1667, 0.3333, 0.4348], ["C", 0.3333, 0.6667, 0.4348], ["C", 0.3333, 0.1667, 0.4348], ["C", 0.5, 0.5, 0.4348], ["C", 0.6667, 0.8333, 0.4348], ["C", 0.5, 1.0, 0.4348], ["C", 0.6667, 0.3333, 0.4348], ["C", 0.8333, 0.6667, 0.4348], ["C", 0.8333, 0.1667, 0.4348], ["Si", 1.0, 0.5, 0.392], ["Si", 0.1667, 0.8333, 0.392], ["Si", 0.0, 0.0, 0.392], ["Si", 0.1667, 0.3333, 0.392], ["Si", 0.3333, 0.6667, 0.392], ["Si", 0.3333, 0.1667, 0.392], ["Si", 0.5, 0.5, 0.392], ["Si", 0.6667, 0.8333, 0.392], ["Si", 0.5, 1.0, 0.392], ["Si", 0.6667, 0.3333, 0.392], ["Si", 0.8333, 0.6667, 0.392], ["Si", 0.8333, 0.1667, 0.392], ["C", 0.1667, 0.6667, 0.3777], ["C", 0.3333, 0.0, 0.3777], ["C", 0.1667, 0.1667, 0.3777], ["C", 0.3333, 0.5, 0.3777], ["C", 0.5, 0.8333, 0.3777], ["C", 0.5, 0.3333, 0.3777], ["C", 0.6667, 0.6667, 0.3777], ["C", 0.8333, 0.0, 0.3777], ["C", 0.6667, 0.1667, 0.3777], ["C", 0.8333, 0.5, 0.3777], ["C", 0.0, 0.8333, 0.3777], ["C", 0.0, 0.3333, 0.3777], ["H", 0.1667, 0.6667, 0.3535], ["H", 0.3333, 0.0, 0.3535], ["H", 0.1667, 0.1667, 0.3535], ["H", 0.3333, 0.5, 0.3535], ["H", 0.5, 0.8333, 0.3535], ["H", 0.5, 0.3333, 0.3535], ["H", 0.6667, 0.6667, 0.3535], ["H", 0.8333, 0.0, 0.3535], ["H", 0.6667, 0.1667, 0.3535], ["H", 0.8333, 0.5, 0.3535], ["H", 0.0, 0.8333, 0.3535], ["H", 0.0, 0.3333, 0.3535], ["Si", 0.0076, 0.5053, 0.9983], ["Si", 0.1708, 0.8444, 0.9994], ["Si", 0.9994, 0.0058, 0.0006], ["Si", 0.1632, 0.3325, 0.0024], ["Si", 0.3319, 0.6749, 0.0011], ["Si", 0.3316, 0.1694, 0.0011], ["Si", 0.4951, 0.5071, 0.0007], ["Si", 0.6629, 0.8398, 0.0003], ["Si", 0.4959, 0.0055, 0.9992], ["Si", 0.661, 0.3414, 0.9963], ["Si", 0.8386, 0.6774, 0.9991], ["Si", 0.8339, 0.1714, 0.0001], ["C", 0.1651, 0.6739, 0.0141], ["C", 0.334, 0.0053, 0.0157], ["C", 0.1664, 0.1685, 0.0157], ["C", 0.3287, 0.5045, 0.0147], ["C", 0.498, 0.8397, 0.0146], ["C", 0.4983, 0.3397, 0.0136], ["C", 0.6674, 0.6721, 0.0133], ["C", 0.8315, 0.0036, 0.0146], ["C", 0.6657, 0.1738, 0.0115], ["C", 0.8349, 0.5043, 0.0107], ["C", 0.0028, 0.8406, 0.0139], ["C", 0.9985, 0.3376, 0.015], ["Si", 0.1661, 0.668, 0.0568], ["Si", 0.3333, 0.0004, 0.0574], ["Si", 0.1666, 0.1664, 0.0577], ["Si", 0.3324, 0.5007, 0.0573], ["Si", 0.4996, 0.8348, 0.0571], ["Si", 0.5001, 0.3343, 0.0566], ["Si", 0.6672, 0.6678, 0.0566], ["Si", 0.833, 0.0005, 0.0571], ["Si", 0.6664, 0.1683, 0.0559], ["Si", 0.8335, 0.5002, 0.0556], ["Si", 0.0008, 0.8347, 0.0568], ["Si", 0.9995, 0.3343, 0.0572], ["C", 0.1667, 0.5, 0.0711], ["C", 0.3333, 0.8333, 0.0711], ["C", 0.1667, 1.0, 0.0711], ["C", 0.3333, 0.3333, 0.0711], ["C", 0.5, 0.6667, 0.0711], ["C", 0.5, 0.1667, 0.0711], ["C", 0.6667, 0.5, 0.0711], ["C", 0.8333, 0.8333, 0.0711], ["C", 0.6667, 1.0, 0.0711], ["C", 0.8333, 0.3333, 0.0711], ["C", 0.0, 0.6667, 0.0711], ["C", 0.0, 0.1667, 0.0711], ["Si", 0.1667, 0.5, 0.1139], ["Si", 0.3333, 0.8333, 0.1139], ["Si", 0.1667, 1.0, 0.1139], ["Si", 0.3333, 0.3333, 0.1139], ["Si", 0.5, 0.6667, 0.1139], ["Si", 0.5, 0.1667, 0.1139], ["Si", 0.6667, 0.5, 0.1139], ["Si", 0.8333, 0.8333, 0.1139], ["Si", 0.6667, 1.0, 0.1139], ["Si", 0.8333, 0.3333, 0.1139], ["Si", 0.0, 0.6667, 0.1139], ["Si", 0.0, 0.1667, 0.1139], ["C", 0.1667, 0.6667, 0.1282], ["C", 0.3333, 0.0, 0.1282], ["C", 0.1667, 0.1667, 0.1282], ["C", 0.3333, 0.5, 0.1282], ["C", 0.5, 0.8333, 0.1282], ["C", 0.5, 0.3333, 0.1282], ["C", 0.6667, 0.6667, 0.1282], ["C", 0.8333, 0.0, 0.1282], ["C", 0.6667, 0.1667, 0.1282], ["C", 0.8333, 0.5, 0.1282], ["C", 0.0, 0.8333, 0.1282], ["C", 0.0, 0.3333, 0.1282], ["Si", 0.1667, 0.6667, 0.1708], ["Si", 0.3333, 0.0, 0.1708], ["Si", 0.1667, 0.1667, 0.1708], ["Si", 0.3333, 0.5, 0.1708], ["Si", 0.5, 0.8333, 0.1708], ["Si", 0.5, 0.3333, 0.1708], ["Si", 0.6667, 0.6667, 0.1708], ["Si", 0.8333, 0.0, 0.1708], ["Si", 0.6667, 0.1667, 0.1708], ["Si", 0.8333, 0.5, 0.1708], ["Si", 0.0, 0.8333, 0.1708], ["Si", 0.0, 0.3333, 0.1708], ["C", 1.0, 0.5, 0.185], ["C", 0.1667, 0.8333, 0.185], ["C", 0.0, 0.0, 0.185], ["C", 0.1667, 0.3333, 0.185], ["C", 0.3333, 0.6667, 0.185], ["C", 0.3333, 0.1667, 0.185], ["C", 0.5, 0.5, 0.185], ["C", 0.6667, 0.8333, 0.185], ["C", 0.5, 1.0, 0.185], ["C", 0.6667, 0.3333, 0.185], ["C", 0.8333, 0.6667, 0.185], ["C", 0.8333, 0.1667, 0.185], ["Si", 1.0, 0.5, 0.2278], ["Si", 0.1667, 0.8333, 0.2278], ["Si", 0.0, 0.0, 0.2278], ["Si", 0.1667, 0.3333, 0.2278], ["Si", 0.3333, 0.6667, 0.2278], ["Si", 0.3333, 0.1667, 0.2278], ["Si", 0.5, 0.5, 0.2278], ["Si", 0.6667, 0.8333, 0.2278], ["Si", 0.5, 1.0, 0.2278], ["Si", 0.6667, 0.3333, 0.2278], ["Si", 0.8333, 0.6667, 0.2278], ["Si", 0.8333, 0.1667, 0.2278], ["C", 0.1667, 0.6667, 0.242], ["C", 0.3333, 0.0, 0.242], ["C", 0.1667, 0.1667, 0.242], ["C", 0.3333, 0.5, 0.242], ["C", 0.5, 0.8333, 0.242], ["C", 0.5, 0.3333, 0.242], ["C", 0.6667, 0.6667, 0.242], ["C", 0.8333, 0.0, 0.242], ["C", 0.6667, 0.1667, 0.242], ["C", 0.8333, 0.5, 0.242], ["C", 0.0, 0.8333, 0.242], ["C", 0.0, 0.3333, 0.242], ["H", 0.1667, 0.6667, 0.2662], ["H", 0.3333, 0.0, 0.2662], ["H", 0.1667, 0.1667, 0.2662], ["H", 0.3333, 0.5, 0.2662], ["H", 0.5, 0.8333, 0.2662], ["H", 0.5, 0.3333, 0.2662], ["H", 0.6667, 0.6667, 0.2662], ["H", 0.8333, 0.0, 0.2662], ["H", 0.6667, 0.1667, 0.2662], ["H", 0.8333, 0.5, 0.2662], ["H", 0.0, 0.8333, 0.2662], ["H", 0.0, 0.3333, 0.2662], ["O", 0.9983, 0.0256, 0.9635], ["O", 0.6364, 0.8627, 0.8571], ["Si", 0.9942, 0.4742, 0.7674], ["O", 0.8542, 0.0465, 0.7737], ["O", 0.4463, 0.3857, 0.9176], ["O", 0.9753, 0.7716, 0.9046], ["O", 0.4738, 0.0113, 0.9624], ["O", 0.6025, 0.2862, 0.9001], ["Si", 0.6025, 0.3934, 0.9259], ["O", 0.0252, 0.29, 0.7004], ["O", 0.5517, 0.9879, 0.7686], ["O", 0.2437, 0.0031, 0.7045], ["O", 0.9622, 0.6033, 0.7748], ["Si", 0.3459, 0.1673, 0.6924], ["O", 0.0394, 0.8775, 0.7706], ["O", 0.6039, 0.6975, 0.6966], ["O", 0.3717, 0.6882, 0.6573], ["O", 0.3471, 0.0481, 0.9114], ["O", 0.3263, 0.6831, 0.9642], ["O", 0.502, 0.5807, 0.8462], ["O", 0.0067, 0.677, 0.8536], ["O", 0.1527, 0.2594, 0.7623], ["O", 0.6381, 0.3504, 0.9594], ["Si", 0.5365, 0.8606, 0.7462], ["Si", 0.6563, 0.7301, 0.8458], ["O", 0.9739, 0.7331, 0.7192], ["O", 0.4889, 0.3237, 0.844], ["O", 0.2912, 0.3783, 0.8145], ["O", 0.0234, 0.396, 0.8772], ["O", 0.5509, 0.5065, 0.7935], ["Si", 0.1949, 0.5838, 0.9409], ["O", 0.3455, 0.1686, 0.656], ["O", 0.6259, 0.9459, 0.7158], ["Si", 0.6369, 0.8282, 0.9282], ["O", 0.3782, 0.7568, 0.7293], ["O", 0.5058, 0.2196, 0.7054], ["O", 0.7891, 0.8371, 0.9204], ["O", 0.0064, 0.9899, 0.6585], ["O", 0.1927, 0.8708, 0.9622], ["Nb", 0.7431, 0.141, 0.7801], ["O", 0.9882, 0.4625, 0.6587], ["O", 0.3289, 0.1532, 0.9641], ["O", 0.8072, 0.68, 0.6582], ["O", 0.6173, 0.9504, 0.9108], ["Si", 0.6492, 0.9993, 0.8755], ["Si", 0.2691, 0.5826, 0.7345], ["O", 0.0072, 0.0014, 0.7228], ["Si", 0.6605, 0.3389, 0.6916], ["O", 0.7928, 0.3151, 0.7015], ["O", 0.2528, 0.481, 0.9257], ["O", 0.3183, 0.5363, 0.7651], ["O", 0.8401, 0.327, 0.7614], ["O", 0.6575, 0.3279, 0.6552], ["Nb", 0.4472, 0.1602, 0.8739], ["O", 0.5212, 0.503, 0.6552], ["O", 0.9876, 0.9219, 0.8544], ["O", 0.8397, 0.1771, 0.656], ["O", 0.481, 0.5211, 0.9647], ["Si", 0.4166, 0.5113, 0.9307], ["O", 0.7623, 0.6902, 0.8645], ["O", 0.8577, 0.1721, 0.9632], ["O", 0.1282, 0.8226, 0.6587], ["O", 0.2875, 0.5064, 0.705], ["O", 0.5308, 0.0475, 0.864], ["Si", 0.8403, 0.7203, 0.9275], ["O", 0.7352, 0.1731, 0.8173], ["Si", 0.6507, 0.6732, 0.7814], ["O", 0.1899, 0.3441, 0.655], ["O", 0.514, 0.6709, 0.9164], ["Si", 0.1132, 0.0776, 0.8433], ["Nb", 0.1193, 0.6005, 0.8718], ["O", 0.7199, 0.771, 0.8115], ["Si", 0.9811, 0.228, 0.8806], ["O", 0.5809, 0.7554, 0.7629], ["Nb", 0.0301, 0.0534, 0.7658], ["Si", 0.6538, 0.599, 0.6788], ["Si", 0.936, 0.766, 0.8686], ["Si", 0.2105, 0.3972, 0.7856], ["O", 0.6437, 0.8488, 0.9643], ["O", 0.7705, 0.6766, 0.7589], ["O", 0.2697, 0.6587, 0.8499], ["Si", 0.4596, 0.4391, 0.8254], ["O", 0.7241, 0.5559, 0.9187], ["O", 0.1004, 0.5359, 0.7381], ["O", 0.6797, 0.4939, 0.7012], ["O", 0.5115, 0.9768, 0.6575], ["O", 0.2713, 0.2591, 0.7034], ["Nb", 0.0501, 0.8937, 0.6918], ["Si", 0.3344, 0.0173, 0.9473], ["O", 0.1435, 0.304, 0.9661], ["O", 0.1012, 0.0851, 0.8072], ["Si", 0.9134, 0.3131, 0.6795], ["O", 0.1773, 0.6684, 0.9126], ["O", 0.0449, 0.51, 0.9614], ["Si", 0.1935, 0.3458, 0.6914], ["O", 0.2603, 0.0859, 0.8561], ["O", 0.0828, 0.1983, 0.8583], ["O", 0.0747, 0.4261, 0.7931], ["Nb", 0.5398, 0.8314, 0.6801], ["O", 0.8647, 0.7078, 0.963], ["Si", 0.9379, 0.7202, 0.7558], ["O", 0.6823, 0.8613, 0.6524], ["O", 0.8113, 0.1331, 0.8732], ["O", 0.0084, 0.1859, 0.9144], ["Si", 0.0012, 0.1707, 0.95]]}, "structure_after_r2scan": {"lattice_angstrom": [[9.228, 5.328, 0.0], [-9.228, 5.328, 0.0], [0.0, 0.0, 44.215]], "sites_fractional": [["Si", 0.9995, 0.4922, 0.6217], ["Si", 0.1608, 0.8272, 0.6219], ["Si", 0.0021, 0.9964, 0.6214], ["Si", 0.172, 0.333, 0.6189], ["Si", 0.3397, 0.667, 0.6203], ["Si", 0.3355, 0.164, 0.6195], ["Si", 0.5026, 0.4981, 0.6183], ["Si", 0.6712, 0.8373, 0.6159], ["Si", 0.502, 0.9951, 0.6205], ["Si", 0.6648, 0.3296, 0.6189], ["Si", 0.83, 0.6672, 0.6206], ["Si", 0.8353, 0.1661, 0.619], ["C", 0.1671, 0.6626, 0.6082], ["C", 0.3323, 0.9944, 0.6072], ["C", 0.1678, 0.1636, 0.6063], ["C", 0.3365, 0.5001, 0.6054], ["C", 0.5012, 0.8321, 0.6041], ["C", 0.4999, 0.3306, 0.6047], ["C", 0.6672, 0.6665, 0.6046], ["C", 0.8401, 0.0028, 0.6051], ["C", 0.6667, 0.1639, 0.6056], ["C", 0.8346, 0.4998, 0.6074], ["C", 0.9981, 0.83, 0.6061], ["C", 0.0031, 0.3317, 0.6054], ["Si", 0.1665, 0.6658, 0.564], ["Si", 0.3329, 0.9984, 0.5636], ["Si", 0.1663, 0.1655, 0.5632], ["Si", 0.334, 0.5005, 0.5628], ["Si", 0.4996, 0.8331, 0.5622], ["Si", 0.4996, 0.3325, 0.5625], ["Si", 0.6669, 0.6665, 0.5623], ["Si", 0.8356, 0.0012, 0.5626], ["Si", 0.6661, 0.1657, 0.5629], ["Si", 0.8341, 0.5006, 0.5636], ["Si", 0.9994, 0.8327, 0.5633], ["Si", 0.0006, 0.3332, 0.5629], ["C", 0.1667, 0.5, 0.5487], ["C", 0.3333, 0.8333, 0.5487], ["C", 0.1667, 1.0, 0.5487], ["C", 0.3333, 0.3333, 0.5487], ["C", 0.5, 0.6667, 0.5487], ["C", 0.5, 0.1667, 0.5487], ["C", 0.6667, 0.5, 0.5487], ["C", 0.8333, 0.8333, 0.5487], ["C", 0.6667, 1.0, 0.5487], ["C", 0.8333, 0.3333, 0.5487], ["C", 0.0, 0.6667, 0.5487], ["C", 0.0, 0.1667, 0.5487], ["Si", 0.1667, 0.5, 0.5059], ["Si", 0.3333, 0.8333, 0.5059], ["Si", 0.1667, 1.0, 0.5059], ["Si", 0.3333, 0.3333, 0.5059], ["Si", 0.5, 0.6667, 0.5059], ["Si", 0.5, 0.1667, 0.5059], ["Si", 0.6667, 0.5, 0.5059], ["Si", 0.8333, 0.8333, 0.5059], ["Si", 0.6667, 1.0, 0.5059], ["Si", 0.8333, 0.3333, 0.5059], ["Si", 0.0, 0.6667, 0.5059], ["Si", 0.0, 0.1667, 0.5059], ["C", 0.1667, 0.6667, 0.4916], ["C", 0.3333, 0.0, 0.4916], ["C", 0.1667, 0.1667, 0.4916], ["C", 0.3333, 0.5, 0.4916], ["C", 0.5, 0.8333, 0.4916], ["C", 0.5, 0.3333, 0.4916], ["C", 0.6667, 0.6667, 0.4916], ["C", 0.8333, 0.0, 0.4916], ["C", 0.6667, 0.1667, 0.4916], ["C", 0.8333, 0.5, 0.4916], ["C", 0.0, 0.8333, 0.4916], ["C", 0.0, 0.3333, 0.4916], ["Si", 0.1667, 0.6667, 0.4489], ["Si", 0.3333, 0.0, 0.4489], ["Si", 0.1667, 0.1667, 0.4489], ["Si", 0.3333, 0.5, 0.4489], ["Si", 0.5, 0.8333, 0.4489], ["Si", 0.5, 0.3333, 0.4489], ["Si", 0.6667, 0.6667, 0.4489], ["Si", 0.8333, 0.0, 0.4489], ["Si", 0.6667, 0.1667, 0.4489], ["Si", 0.8333, 0.5, 0.4489], ["Si", 0.0, 0.8333, 0.4489], ["Si", 0.0, 0.3333, 0.4489], ["C", 1.0, 0.5, 0.4348], ["C", 0.1667, 0.8333, 0.4348], ["C", 0.0, 0.0, 0.4348], ["C", 0.1667, 0.3333, 0.4348], ["C", 0.3333, 0.6667, 0.4348], ["C", 0.3333, 0.1667, 0.4348], ["C", 0.5, 0.5, 0.4348], ["C", 0.6667, 0.8333, 0.4348], ["C", 0.5, 1.0, 0.4348], ["C", 0.6667, 0.3333, 0.4348], ["C", 0.8333, 0.6667, 0.4348], ["C", 0.8333, 0.1667, 0.4348], ["Si", 1.0, 0.5, 0.392], ["Si", 0.1667, 0.8333, 0.392], ["Si", 0.0, 0.0, 0.392], ["Si", 0.1667, 0.3333, 0.392], ["Si", 0.3333, 0.6667, 0.392], ["Si", 0.3333, 0.1667, 0.392], ["Si", 0.5, 0.5, 0.392], ["Si", 0.6667, 0.8333, 0.392], ["Si", 0.5, 1.0, 0.392], ["Si", 0.6667, 0.3333, 0.392], ["Si", 0.8333, 0.6667, 0.392], ["Si", 0.8333, 0.1667, 0.392], ["C", 0.1667, 0.6667, 0.3777], ["C", 0.3333, 0.0, 0.3777], ["C", 0.1667, 0.1667, 0.3777], ["C", 0.3333, 0.5, 0.3777], ["C", 0.5, 0.8333, 0.3777], ["C", 0.5, 0.3333, 0.3777], ["C", 0.6667, 0.6667, 0.3777], ["C", 0.8333, 0.0, 0.3777], ["C", 0.6667, 0.1667, 0.3777], ["C", 0.8333, 0.5, 0.3777], ["C", 0.0, 0.8333, 0.3777], ["C", 0.0, 0.3333, 0.3777], ["H", 0.1667, 0.6667, 0.3535], ["H", 0.3333, 0.0, 0.3535], ["H", 0.1667, 0.1667, 0.3535], ["H", 0.3333, 0.5, 0.3535], ["H", 0.5, 0.8333, 0.3535], ["H", 0.5, 0.3333, 0.3535], ["H", 0.6667, 0.6667, 0.3535], ["H", 0.8333, 0.0, 0.3535], ["H", 0.6667, 0.1667, 0.3535], ["H", 0.8333, 0.5, 0.3535], ["H", 0.0, 0.8333, 0.3535], ["H", 0.0, 0.3333, 0.3535], ["Si", 0.0068, 0.5015, 0.9984], ["Si", 0.1693, 0.84, 0.9997], ["Si", 0.9983, 0.002, 0.001], ["Si", 0.1624, 0.3291, 0.0026], ["Si", 0.3311, 0.671, 0.0009], ["Si", 0.3306, 0.1659, 0.0011], ["Si", 0.4944, 0.5029, 0.0009], ["Si", 0.6625, 0.8355, 0.0005], ["Si", 0.4956, 0.002, 0.9995], ["Si", 0.6603, 0.337, 0.9967], ["Si", 0.8375, 0.6732, 0.9991], ["Si", 0.8334, 0.1679, 0.0], ["C", 0.1648, 0.6705, 0.0141], ["C", 0.3332, 0.002, 0.0157], ["C", 0.166, 0.1655, 0.0158], ["C", 0.3284, 0.5015, 0.0147], ["C", 0.4976, 0.8362, 0.0144], ["C", 0.4977, 0.3362, 0.0136], ["C", 0.6668, 0.6685, 0.0133], ["C", 0.8303, 0.0002, 0.0147], ["C", 0.6654, 0.1706, 0.0116], ["C", 0.8342, 0.501, 0.0107], ["C", 0.0014, 0.8368, 0.014], ["C", 0.9978, 0.3345, 0.015], ["Si", 0.166, 0.6674, 0.0568], ["Si", 0.3331, 0.9999, 0.0574], ["Si", 0.1667, 0.1659, 0.0576], ["Si", 0.3321, 0.5001, 0.0572], ["Si", 0.4993, 0.8341, 0.0569], ["Si", 0.4998, 0.3336, 0.0566], ["Si", 0.6672, 0.6671, 0.0565], ["Si", 0.8327, 0.9999, 0.057], ["Si", 0.6664, 0.1677, 0.0559], ["Si", 0.8335, 0.4996, 0.0556], ["Si", 0.0007, 0.8342, 0.0568], ["Si", 0.9993, 0.3337, 0.0572], ["C", 0.1667, 0.5, 0.0711], ["C", 0.3333, 0.8333, 0.0711], ["C", 0.1667, 1.0, 0.0711], ["C", 0.3333, 0.3333, 0.0711], ["C", 0.5, 0.6667, 0.0711], ["C", 0.5, 0.1667, 0.0711], ["C", 0.6667, 0.5, 0.0711], ["C", 0.8333, 0.8333, 0.0711], ["C", 0.6667, 1.0, 0.0711], ["C", 0.8333, 0.3333, 0.0711], ["C", 0.0, 0.6667, 0.0711], ["C", 0.0, 0.1667, 0.0711], ["Si", 0.1667, 0.5, 0.1139], ["Si", 0.3333, 0.8333, 0.1139], ["Si", 0.1667, 1.0, 0.1139], ["Si", 0.3333, 0.3333, 0.1139], ["Si", 0.5, 0.6667, 0.1139], ["Si", 0.5, 0.1667, 0.1139], ["Si", 0.6667, 0.5, 0.1139], ["Si", 0.8333, 0.8333, 0.1139], ["Si", 0.6667, 1.0, 0.1139], ["Si", 0.8333, 0.3333, 0.1139], ["Si", 0.0, 0.6667, 0.1139], ["Si", 0.0, 0.1667, 0.1139], ["C", 0.1667, 0.6667, 0.1282], ["C", 0.3333, 0.0, 0.1282], ["C", 0.1667, 0.1667, 0.1282], ["C", 0.3333, 0.5, 0.1282], ["C", 0.5, 0.8333, 0.1282], ["C", 0.5, 0.3333, 0.1282], ["C", 0.6667, 0.6667, 0.1282], ["C", 0.8333, 0.0, 0.1282], ["C", 0.6667, 0.1667, 0.1282], ["C", 0.8333, 0.5, 0.1282], ["C", 0.0, 0.8333, 0.1282], ["C", 0.0, 0.3333, 0.1282], ["Si", 0.1667, 0.6667, 0.1708], ["Si", 0.3333, 0.0, 0.1708], ["Si", 0.1667, 0.1667, 0.1708], ["Si", 0.3333, 0.5, 0.1708], ["Si", 0.5, 0.8333, 0.1708], ["Si", 0.5, 0.3333, 0.1708], ["Si", 0.6667, 0.6667, 0.1708], ["Si", 0.8333, 0.0, 0.1708], ["Si", 0.6667, 0.1667, 0.1708], ["Si", 0.8333, 0.5, 0.1708], ["Si", 0.0, 0.8333, 0.1708], ["Si", 0.0, 0.3333, 0.1708], ["C", 1.0, 0.5, 0.185], ["C", 0.1667, 0.8333, 0.185], ["C", 0.0, 0.0, 0.185], ["C", 0.1667, 0.3333, 0.185], ["C", 0.3333, 0.6667, 0.185], ["C", 0.3333, 0.1667, 0.185], ["C", 0.5, 0.5, 0.185], ["C", 0.6667, 0.8333, 0.185], ["C", 0.5, 1.0, 0.185], ["C", 0.6667, 0.3333, 0.185], ["C", 0.8333, 0.6667, 0.185], ["C", 0.8333, 0.1667, 0.185], ["Si", 1.0, 0.5, 0.2278], ["Si", 0.1667, 0.8333, 0.2278], ["Si", 0.0, 0.0, 0.2278], ["Si", 0.1667, 0.3333, 0.2278], ["Si", 0.3333, 0.6667, 0.2278], ["Si", 0.3333, 0.1667, 0.2278], ["Si", 0.5, 0.5, 0.2278], ["Si", 0.6667, 0.8333, 0.2278], ["Si", 0.5, 1.0, 0.2278], ["Si", 0.6667, 0.3333, 0.2278], ["Si", 0.8333, 0.6667, 0.2278], ["Si", 0.8333, 0.1667, 0.2278], ["C", 0.1667, 0.6667, 0.242], ["C", 0.3333, 0.0, 0.242], ["C", 0.1667, 0.1667, 0.242], ["C", 0.3333, 0.5, 0.242], ["C", 0.5, 0.8333, 0.242], ["C", 0.5, 0.3333, 0.242], ["C", 0.6667, 0.6667, 0.242], ["C", 0.8333, 0.0, 0.242], ["C", 0.6667, 0.1667, 0.242], ["C", 0.8333, 0.5, 0.242], ["C", 0.0, 0.8333, 0.242], ["C", 0.0, 0.3333, 0.242], ["H", 0.1667, 0.6667, 0.2662], ["H", 0.3333, 0.0, 0.2662], ["H", 0.1667, 0.1667, 0.2662], ["H", 0.3333, 0.5, 0.2662], ["H", 0.5, 0.8333, 0.2662], ["H", 0.5, 0.3333, 0.2662], ["H", 0.6667, 0.6667, 0.2662], ["H", 0.8333, 0.0, 0.2662], ["H", 0.6667, 0.1667, 0.2662], ["H", 0.8333, 0.5, 0.2662], ["H", 0.0, 0.8333, 0.2662], ["H", 0.0, 0.3333, 0.2662], ["O", 0.9967, 0.0193, 0.9639], ["O", 0.6258, 0.8397, 0.8576], ["Si", 0.9772, 0.4405, 0.7681], ["O", 0.847, 0.0125, 0.7745], ["O", 0.4441, 0.3732, 0.9178], ["O", 0.9694, 0.7528, 0.9036], ["O", 0.4726, 0.0052, 0.9627], ["O", 0.6001, 0.2726, 0.9004], ["Si", 0.6002, 0.3806, 0.9261], ["O", 0.0235, 0.2834, 0.6997], ["O", 0.5437, 0.9594, 0.7727], ["O", 0.2382, 0.9932, 0.7037], ["O", 0.9443, 0.5706, 0.774], ["Si", 0.341, 0.1584, 0.6922], ["O", 0.0336, 0.8491, 0.7705], ["O", 0.6047, 0.6952, 0.696], ["O", 0.3696, 0.682, 0.6573], ["O", 0.3452, 0.0358, 0.9119], ["O", 0.3243, 0.6764, 0.9638], ["O", 0.49, 0.5578, 0.8462], ["O", 0.9838, 0.6339, 0.854], ["O", 0.1403, 0.2317, 0.7628], ["O", 0.637, 0.3406, 0.9596], ["Si", 0.5152, 0.8334, 0.7487], ["Si", 0.6441, 0.7071, 0.8457], ["O", 0.9698, 0.7133, 0.7185], ["O", 0.4826, 0.3034, 0.8442], ["O", 0.2806, 0.3511, 0.8152], ["O", 0.0276, 0.371, 0.8747], ["O", 0.5418, 0.4827, 0.7936], ["Si", 0.1929, 0.5738, 0.9409], ["O", 0.3442, 0.1648, 0.656], ["O", 0.5944, 0.9196, 0.7175], ["Si", 0.6368, 0.816, 0.9283], ["O", 0.3481, 0.7354, 0.7371], ["O", 0.5018, 0.2116, 0.7052], ["O", 0.789, 0.8259, 0.9199], ["O", 0.0073, 0.9828, 0.6587], ["O", 0.1906, 0.864, 0.9624], ["Nb", 0.7381, 0.109, 0.7818], ["O", 0.9879, 0.4605, 0.6588], ["O", 0.3272, 0.1468, 0.9642], ["O", 0.8073, 0.6759, 0.6584], ["O", 0.614, 0.9361, 0.9111], ["Si", 0.6466, 0.9805, 0.8756], ["Si", 0.256, 0.5601, 0.7371], ["O", 0.0004, 0.9786, 0.7228], ["Si", 0.6569, 0.3325, 0.6915], ["O", 0.7918, 0.3126, 0.7015], ["O", 0.2528, 0.4717, 0.9259], ["O", 0.3056, 0.5067, 0.7666], ["O", 0.8252, 0.2919, 0.762], ["O", 0.6559, 0.3234, 0.6553], ["Nb", 0.4445, 0.1424, 0.8744], ["O", 0.5205, 0.4994, 0.655], ["O", 0.9854, 0.887, 0.8515], ["O", 0.838, 0.1753, 0.656], ["O", 0.4794, 0.5112, 0.9647], ["Si", 0.4155, 0.4997, 0.9309], ["O", 0.751, 0.6671, 0.864], ["O", 0.8574, 0.1672, 0.9632], ["O", 0.128, 0.8126, 0.6583], ["O", 0.2861, 0.5002, 0.7063], ["O", 0.5319, 0.0331, 0.8642], ["Si", 0.8387, 0.7081, 0.9273], ["O", 0.7398, 0.1471, 0.8191], ["Si", 0.6399, 0.649, 0.781], ["O", 0.1937, 0.3446, 0.6552], ["O", 0.5148, 0.6585, 0.9164], ["Si", 0.1112, 0.046, 0.8426], ["Nb", 0.1122, 0.5749, 0.8711], ["O", 0.7047, 0.7478, 0.8112], ["Si", 0.9817, 0.2032, 0.8801], ["O", 0.5674, 0.7261, 0.7615], ["Nb", 0.0241, 0.025, 0.7658], ["Si", 0.6524, 0.594, 0.6785], ["Si", 0.9238, 0.7346, 0.8678], ["Si", 0.1966, 0.3672, 0.7865], ["O", 0.644, 0.8386, 0.9643], ["O", 0.7634, 0.6563, 0.759], ["O", 0.2605, 0.6438, 0.8482], ["Si", 0.4503, 0.4165, 0.8255], ["O", 0.721, 0.5435, 0.919], ["O", 0.0843, 0.5003, 0.7391], ["O", 0.6739, 0.4869, 0.7011], ["O", 0.5108, 0.9734, 0.6573], ["O", 0.2668, 0.2504, 0.7036], ["Nb", 0.0446, 0.8762, 0.691], ["Si", 0.3325, 0.01, 0.948], ["O", 0.1415, 0.2984, 0.9663], ["O", 0.1036, 0.0598, 0.8066], ["Si", 0.9127, 0.311, 0.6793], ["O", 0.1705, 0.6496, 0.9114], ["O", 0.0441, 0.5036, 0.9616], ["Si", 0.1926, 0.3407, 0.6914], ["O", 0.2595, 0.0568, 0.8555], ["O", 0.0792, 0.1624, 0.8592], ["O", 0.0594, 0.3945, 0.794], ["Nb", 0.537, 0.8256, 0.6791], ["O", 0.8644, 0.7002, 0.9629], ["Si", 0.9291, 0.6938, 0.7551], ["O", 0.6856, 0.8622, 0.6526], ["O", 0.812, 0.1064, 0.8733], ["O", 0.0111, 0.1763, 0.9147], ["Si", 0.0003, 0.1639, 0.9503]]}, "definitions": "The barrier for holes is the channel's valence edge less the insulator's, and that for electrons is the insulator's conduction edge less the channel's. By our own rule, the glass's valence edge passes over one filled level for every 20 anions, which in oxides usually puts it 0.2 to 0.7 eV under the highest, and with nitrogen can put it further. Its conduction edge passes over up to as many empty levels that are spread over fewer than ten atoms.", "run_times": ["r²SCAN and HSE06 on the channel's crystal (8 atoms): 8 s on 16 vCPUs (Intel Xeon).", "melt, quench and vibrations of the glass with PET-MAD, 6 runs (124 atoms): 2,899 to 3,081 s each on 4 vCPUs (AMD EPYC).", "r²SCAN relaxation of the glass in the DFT code, 6 runs (124 atoms): 140 to 520 s each on 16 vCPUs (AMD EPYC, Intel Xeon).", "levels of the glass in the DFT code, once with HSE06 and twice with dielectric-dependent PBE0, 6 runs (124 atoms): 265 to 949 s each on 16 vCPUs (AMD EPYC, Intel Xeon).", "melt and quench of the insulator on the channel with PET-MAD, 10 runs (273 atoms): 760 to 2,359 s each on 16 vCPUs (AMD EPYC, Intel Xeon).", "r²SCAN relaxation of the stack in the DFT code, 10 runs (369 atoms): 163 to 709 s each on 16 vCPUs (AMD EPYC, Intel Xeon)."]}